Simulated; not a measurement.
{"subject": "Diffusion of one Au adatom on bare β-Mo₂N(001)", "series": ["Adatoms on bare β-Mo₂N(001), in which the adatom changes", "Au adatoms on bare faces of compounds and semiconductors, in which the substrate changes"], "substrate": "The cell has Mo₆₄N₃₂ and one adatom, in 12.01 × 12.01 Å at 90°, and is 21.9 Å high. The slab was cut from the bulk crystal, with 4 atomic layers. The lowest 2 are held at the bulk's places. The best arrangements from annealing with the learned potential PET-MAD-S were at most 0.01 eV lower in DFT. Its lattice constants are r²SCAN+rVV10's. In r²SCAN+rVV10 this slab is slightly lower with weak magnetic moments, which may be an artefact of the functional. The clean slab was relaxed in each semilocal method, also from one random shake, which found nothing lower by over 0.02 eV.", "method": {"rev-vdW-DF2": "Plane-wave PAW in the DFT code, with a cutoff of 510 eV (the middle of a smooth one), 3 × 3 k-points centred on Γ, Gaussian smearing of 0.15 eV extrapolated to zero, and a dipole correction. Sites and saddles were run without spin, unless a test of each found a lower magnetic state. Each site and saddle is converged to 0.03 eV/Å on DFT's own forces, and each saddle's DFT curvature along its path is negative or nearly zero, unless a doubt says otherwise. Forces had an SCF tolerance of 1e-6 eV an atom, which is looser than the default. Each energy had the default, and the program's search for lower electronic states. In a magnetic slab that search keeps the order of the slab's moments.", "r²SCAN+rVV10": "Converged in the same way in the same cell, with a cutoff of 510 eV. Its points began at rev-vdW-DF2's, and it had no search of its own for other sites or paths.", "RPBE": "Converged in the same way in the same cell, with a cutoff of 510 eV. Its points began at rev-vdW-DF2's, and it had no search of its own for other sites or paths.", "search": "The learned potential PET-MAD-S v1.6.0 and then PET-OMAD-S v1.0.0, corrected to this case's 21 rev-vdW-DF2 points, proposed the structures. From 9 unlike places it found 1 site and traced 2 paths between sites. Exchange with the surface's atoms isn't covered. Every energy here is DFT's, but which sites a saddle joins, and the stability of each point in other directions, rest on that corrected potential.", "left_out": "The energies have no zero-point or thermal part, and no spin–orbit coupling. The cell is neutral, and the surface has no defects but those named."}, "known_errors": ["Against 87 measured barriers on flat faces, mostly of metals, r²SCAN+rVV10's median error is 26% (0.08 eV), more often too high than too low, which misses our mark of 20%. Between cases that share an adatom or a substrate and differ by over 0.1 eV, it has the right order in 169 of 186 pairs, with a mean error of 47% of the mean difference. The measurements have errors too, and those of different laboratories sometimes differ severalfold. Only 9 of them aren't on metals (Ge(001), Si(001), TiO2(110), graphene), and there the median error is 31% (0.09 eV), or 26% in PBEsol.", "Against 26 measured adsorption energies of metal atoms, nearly all on metals, r²SCAN+rVV10's median error is 26% (0.53 eV; always guessing the measured median gives 15%), and it binds too strongly in 21. That misses our mark of 10%.", "A harder search from other starts, begun on another potential, was made for 19 random cases of this sort (4 slower ones, on the less symmetric faces above all, had not ended, and may do worse). It changed 1 of 18 barriers by over 0.03 eV (+0.12 eV), and 3 more had a value in only one of the searches. Rearranged structures are only met by chance, and it met one over 0.1 eV below the usual search's lowest in 4 of those cases. In one its lowest site was 0.1 eV (3%) lower.", "Thicker or wider slabs of this sort weren't tried with an adatom."], "meanings": "An adsorption energy is from the clean slab and the free atom, and is negative where the atom binds. A barrier for hopping is the highest saddle on the lowest route that was found from the adatom's lowest site to a copy of it, less that site's energy. A structure counts as rearranged, and not as a site, if an atom of the slab has left its place, or if the adatom lies over 2 Å below where it would touch the slab from above (by covalent radii).", "doubts": ["Some of these results are doubtful; see the notes after them."], "energies_eV": {"barrier for hopping, in the easiest direction": {"rev-vdW-DF2": 0.932, "r²SCAN+rVV10": 0.901, "RPBE": 0.7}, "barrier for hopping, in any other direction": {"rev-vdW-DF2": 0.985, "r²SCAN+rVV10": 0.973, "RPBE": 0.726}, "adsorption energy": {"rev-vdW-DF2": -3.758, "r²SCAN+rVV10": -3.983, "RPBE": -2.907}}, "agreement_between_methods": ["The barrier for hopping spans 0.232 eV among these 3 methods, or 27% of their mean size.", "The adsorption energy spans 1.076 eV among these 3 methods, or 30% of their mean size.", "They agree on the sign of each energy that more than one of them gives."], "rates_per_second": {"about": "At 25, 100, 250 and 400 °C, for crossing one copy of that saddle from the site that its barrier counts from, by transition-state theory with no tunnelling or recrossing. Every method takes rev-vdW-DF2's prefactors, which treat the adatom alone, on a held slab, as a quantum harmonic oscillator. The prefactors haven't been checked against measurements, and an error of 0.1 eV in a barrier changes a rate 49-fold at 25 °C and 5.6-fold at 400 °C.", "hopping, in the easiest direction": {"prefactor": "3.0e12, 3.0e12, 3.0e12, 3.0e12 (from vibrations of 1.6, 1.8 and 2.7 THz at the site, and 0.8 and 3.2 THz across the saddle)", "rev-vdW-DF2": "5.3e-4, 7.8e-1, 3.2e3, 3.2e5", "r²SCAN+rVV10": "1.8e-3, 2.0e0, 6.3e3, 5.4e5", "RPBE": "4.4e0, 1.1e3, 5.4e5, 1.7e7", "fastest_over_slowest": "8.3e3, 1.4e3, 1.7e2, 55"}, "hopping, in any other direction": {"prefactor": "3.1e12, 3.1e12, 3.1e12, 3.1e12 (from vibrations of 1.6, 1.8 and 2.7 THz at the site, and 0.8 and 3.2 THz across the saddle)", "rev-vdW-DF2": "6.9e-5, 1.5e-1, 1.0e3, 1.3e5", "r²SCAN+rVV10": "1.1e-4, 2.2e-1, 1.3e3, 1.6e5", "RPBE": "1.7e0, 4.9e2, 3.1e5, 1.1e7", "fastest_over_slowest": "2.4e4, 3.1e3, 3.1e2, 87"}}, "routes_in_rev-vdW-DF2": {"barrier for hopping, in the easiest direction": "On the corrected potential the route has 1 move, of 4.2 Å, and advances by (3.0, 3.0) Å.", "barrier for hopping, in any other direction": "On the corrected potential the route has 1 move, of 4.2 Å, and advances by (3.0, -3.0) Å."}, "sites_and_saddles_in_rev-vdW-DF2": {"lowest site": {"nearest_neighbours_A": "2 Mo at 2.83, 2 Mo at 2.88", "height_over_the_clean_slab's_outermost_atom_A": 1.62, "most_displaced_atom_of_the_slab": "N, by 0.05 Å", "adatom's_Bader_charge_e": -0.55, "adatom's_Hirshfeld_moment_muB": 0.0, "change_in_the_work_function_eV": 0.16, "atoms_around_the_adatom_A": "Au 0.00 0.00 0.00; Mo 1.49 -1.49 -1.89; Mo -1.49 1.49 -1.89; Mo 1.48 1.48 -1.97; Mo -1.48 -1.48 -1.97; N 3.03 0.00 -1.66; N 0.00 3.03 -1.66; N 0.00 -3.03 -1.66; N -3.03 0.00 -1.66; Mo 0.00 0.00 -3.70"}, "saddle of the hop in the easiest direction": {"energy_over_the_lowest_site_eV": 0.932, "nearest_neighbours_A": "1 Mo at 2.56", "height_over_the_clean_slab's_outermost_atom_A": 2.21, "most_displaced_atom_of_the_slab": "N, by 0.10 Å", "adatom's_Bader_charge_e": -0.46, "adatom's_Hirshfeld_moment_muB": 0.0, "change_in_the_work_function_eV": 0.23, "adatom's_rough_share_of_the_motion_along_the_path": 0.99, "atoms_around_the_adatom_A": "Au 0.00 0.00 0.00; Mo 0.00 0.00 -2.56; N -1.53 1.53 -2.31; N 1.53 -1.53 -2.31; Mo 0.00 3.01 -2.50; Mo 3.01 0.00 -2.50; Mo -3.01 0.00 -2.50; Mo 0.00 -3.01 -2.50"}, "saddle of the hop in another direction": {"energy_over_the_lowest_site_eV": 0.985, "nearest_neighbours_A": "1 Mo at 2.55", "height_over_the_clean_slab's_outermost_atom_A": 2.31, "most_displaced_atom_of_the_slab": "N, by 0.11 Å", "adatom's_Bader_charge_e": -0.47, "adatom's_Hirshfeld_moment_muB": 0.0, "change_in_the_work_function_eV": 0.25, "adatom's_rough_share_of_the_motion_along_the_path": 0.99, "atoms_around_the_adatom_A": "Au 0.00 0.00 0.00; Mo 0.03 0.03 -2.55; N -1.50 -1.49 -2.42; N 1.55 1.56 -2.41; Mo 0.02 -2.97 -2.69; Mo -2.98 0.03 -2.69; Mo 3.04 0.04 -2.69; Mo 0.04 3.04 -2.69"}}, "clean_surface": {"work_function_eV": {"rev-vdW-DF2": 4.14, "r²SCAN+rVV10": 3.77, "RPBE": 3.64}, "top_layer's_d_band_centre_from_the_Fermi_level_eV": {"rev-vdW-DF2": {"Mo": -0.27}}, "largest_Hirshfeld_moment_of_an_atom_muB": {"rev-vdW-DF2": 0.0, "r²SCAN+rVV10": 0.51, "RPBE": 0.0}}, "free_atom": {"moment_muB": {"rev-vdW-DF2": 1.0, "r²SCAN+rVV10": 1.0, "RPBE": 1.0}}, "notes_on_the_results": {"doubts": ["The clean slab is magnetic in r²SCAN+rVV10 (up to 0.51 μB on an atom), but not in rev-vdW-DF2 and RPBE. That magnetism may be an error of the functional, which its values then carry."]}, "run_times": ["r²SCAN+rVV10 relaxation of a clean slab (96 atoms): 3,805 s on 16 vCPUs (AMD EPYC).", "rev-vdW-DF2 relaxation of a clean slab, 2 runs (96 atoms): 217 to 707 s each on 16 vCPUs (AMD EPYC).", "search for sites and paths on the learned potential PET-MAD-S v1.6.0 (97 atoms): 186 s on 8 vCPUs (AMD EPYC).", "rev-vdW-DF2 single points that steer the search in the DFT code, 4 runs (97 atoms): 118 to 354 s each on 16 vCPUs (AMD EPYC, Intel Xeon, Intel Xeon 6975P-C).", "search for sites and paths on the learned potential PET-OMAD-S v1.0.0, corrected to the DFT points so far, 2 runs (97 atoms): 305 to 373 s each on 8 vCPUs (AMD EPYC).", "rev-vdW-DF2 points that settle a minimum, and its search for lower states, in the DFT code (97 atoms): 1,052 s on 16 vCPUs (Intel Xeon).", "rev-vdW-DF2 points that settle a saddle, and its search for lower states, in the DFT code, 2 runs (97 atoms): 938 to 1,771 s each on 16 vCPUs (Intel Xeon, Intel Xeon 6975P-C).", "rev-vdW-DF2 single point of a clean slab, with the search for lower states, in the DFT code (96 atoms): 525 s on 16 vCPUs (AMD EPYC).", "rev-vdW-DF2 states of a free atom in the DFT code (1 atoms): 26 s on 8 vCPUs (AMD EPYC).", "rev-vdW-DF2 single points for the adatom's vibrations in the DFT code, 3 runs (97 atoms): 501 to 697 s each on 16 vCPUs (AMD EPYC, AMD EPYC 9755, Intel Xeon).", "r²SCAN+rVV10 single point of a clean slab, with the search for lower states, in the DFT code (96 atoms): 1,159 s on 16 vCPUs (AMD EPYC).", "r²SCAN+rVV10 states of a free atom in the DFT code (1 atoms): 33 s on 8 vCPUs (AMD EPYC).", "r²SCAN+rVV10 points that settle a minimum, and its search for lower states, in the DFT code (97 atoms): 1,368 s on 32 vCPUs (AMD EPYC 9755).", "r²SCAN+rVV10 points that settle a saddle, and its search for lower states, in the DFT code, 2 runs (97 atoms): 1,001 to 1,329 s each on 32 vCPUs (AMD EPYC 9755).", "RPBE relaxation of a clean slab, 2 runs (96 atoms): 234 to 774 s each on 16 vCPUs (AMD EPYC).", "RPBE single point of a clean slab, with the search for lower states, in the DFT code (96 atoms): 645 s on 16 vCPUs (AMD EPYC).", "RPBE states of a free atom in the DFT code (1 atoms): 12 s on 8 vCPUs (AMD EPYC).", "RPBE points that settle a minimum, and its search for lower states, in the DFT code (97 atoms): 854 s on 16 vCPUs (Intel Xeon 6975P-C).", "RPBE points that settle a saddle, and its search for lower states, in the DFT code, 2 runs (97 atoms): 839 to 1,238 s each on 16 vCPUs (Intel Xeon, Intel Xeon 6975P-C)."]}